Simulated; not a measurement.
{"formula": "Sc0.5Mg0.5B2", "space_group": "P6/mmm", "property": "random alloy", "of": {"alloy": "Sc1-xMgxB2", "x": 0.5}, "method": {"name": "r²SCAN on a special quasirandom cell of 60 atoms, at 0 K and without the entropy of mixing", "program": "The DFT code, and icet 4.0 for the arrangement", "known_error": "We have no test on such alloys, and in our tests on eight alloys of two metals, the mixing energy missed the measured or fitted one by 17 meV per atom on average, and by 48 in Cu–Au."}, "notes": ["Neither end member was found to have moments, and the cell was calculated without spin.", "The distances are means over each shared site's 12 nearest atoms."], "values": {"mixing_energy_meV_per_atom": 0.5, "interaction_parameter_eV_per_shared_site": 0.006, "formation_energy_eV_per_atom": -0.542, "density_g_per_cm3": 3.17, "volume_Å3_per_atom": 9.82, "volume_above_vegards_law_percent": 0.2, "mean_nearest_neighbour_distances_Å": {"Sc–B": 2.51, "Mg–B": 2.52}}, "structure": {"cell": {"a": 3.106, "c": 3.526}, "sites": [[{"Sc": 0.5, "Mg": 0.5}, "1a", 0, 0, 0], ["B", "2d", "1/3", "2/3", 0.5]], "relaxed_in": "r²SCAN", "starting_structure": "one between the relaxed ScB2 and MgB2, both begun in the structure of ScB2, which is a measured one from the Crystallography Open Database"}, "ground_state": {"method": "r²SCAN", "program": "dft", "energy_above_hull_meV_per_atom": 3}, "notes_on_the_results": {"notes": ["The mixing energy takes the end members on the cell's own k-points, and would be 0.6 meV per atom with them on their usual meshes. In our tests on small cells of metals, the k-points left errors of up to 4 meV per atom in the mixing energy.", "The structure is the supercell's average, in ScB2's symmetry, and the atoms lie up to 0.06 Å from its sites. A learned potential took the relaxation's first steps, and DFT finished it.", "The formation energy is relative to hcp Mg, hcp Sc (ferromagnetic in r²SCAN, unlike the real metal; the moments lower that metal by about 40 meV per Sc atom) and α-rhombohedral B.", "Another structure of this formula, one from OQMD in space group Immm, lies 3 meV per atom above the crystal, which counts as a tie, and has nearly the same volume."]}, "run_times": {"this_property": ["r²SCAN single point, 4 runs (3 atoms): from 3 s (1,210 k-points, light settings) to 5 s (1,210 k-points, spin-polarised, light settings) on 4 vCPUs (AMD EPYC), summing to 18 s.", "r²SCAN relaxation, 2 runs (3 atoms): 6 s (1,584 k-points, 6 steps) and 13 s (8,379 k-points, 5 steps) on 4 vCPUs (AMD EPYC).", "r²SCAN single point with band energies (3 atoms, 1,617 k-points, bands at 500 k-points): 6 s on 4 vCPUs (AMD EPYC).", "The learned potential PET-MAD, first guess at the structure, which DFT may not use (3 atoms): 17 s on 4 vCPUs (AMD EPYC).", "r²SCAN single point, 6 runs (3 atoms): from 4 s (1,440 k-points, light settings) to 40 s (3,600 k-points) on 4 vCPUs (Intel Xeon), summing to 1.7 min.", "r²SCAN single point (60 atoms, 180 k-points): 3.6 min on 16 vCPUs (Intel Xeon).", "r²SCAN relaxation, 3 runs (3 atoms): from 6 s (648 k-points, 4 steps) to 8 s (1,584 k-points, 5 steps) on 4 vCPUs (Intel Xeon), summing to 21 s.", "r²SCAN relaxation, 2 runs: 12 s (3 atoms, 9,196 k-points, 7 steps) and 2.6 min (60 atoms, 80 k-points, 5 steps) on 16 vCPUs (Intel Xeon).", "r²SCAN single point with band energies (3 atoms, 1,859 k-points, bands at 500 k-points): 7 s on 4 vCPUs (Intel Xeon).", "The learned potential PET-MAD, relaxations of the shaken end members, with the choice of their supercell (60 atoms): 29 s on 4 vCPUs (AMD EPYC).", "icet and the learned potential PET-MAD, search for a special quasirandom structure, and its relaxation to start DFT from (60 atoms): 34 s on 4 vCPUs (Intel Xeon).", "Together these used 2.0 vCPU-hours.", "Its runs, timed or not, include those on its pure end members."]}}